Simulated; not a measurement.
{"formula": "BaY2S4", "space_group": "Pnma", "property": "infrared spectrum", "method": {"name": "r²SCAN+rVV10, from the harmonic vibrations at Γ and the Born charges, with the response to a field in r²SCAN", "program": "dft", "known_error": "In our tests of r²SCAN on 200 measured infrared and Raman lines of 41 crystals, half of the frequencies were within 1.6% and nine in ten within 7%, soft ones worst, but no intensity was compared with a measurement."}, "notes": ["By symmetry, the optical modes are 14Ag + 7B1g + 14B2g + 7B3g, seen in Raman spectra alone; 13B1u + 6B2u + 13B3u, seen in infrared spectra alone; and 7Au, seen in neither.", "Only a few kinds of bond are examined in naming a mode's motion, so it may also stretch others.", "The lines are at their harmonic, transverse frequencies. Stability away from Γ wasn't calculated. Intensities are areas, averaged over directions and for a mole of the formula as it's written. A relative one has the largest as 100, and is null where symmetry forbids the line. Brackets give the direction of the field that is absorbed. Only the main shares of the kinetic energy are given.", "The remaining notes are on the crystal's structure and ground state.", "The gap in r²SCAN+rVV10 is typically 20 to 30% too narrow, by our tests."], "structure": {"cell": {"a": 12.217, "b": 4.031, "c": 14.492}, "sites": [["Ba", "4c", 0.2424, 0.25, 0.1618], ["Y", "4c", 0.0678, 0.25, 0.3916], ["Y", "4c", 0.0788, 0.25, 0.8984], ["S", "4c", 0.0818, 0.25, 0.5774], ["S", "4c", 0.2925, 0.25, 0.8358], ["S", "4c", 0.3748, 0.25, 0.5234], ["S", "4c", 0.478, 0.25, 0.283]], "relaxed_in": "r²SCAN+rVV10", "starting_structure": "a calculated one from the Materials Project"}, "values": {"infrared_active_lines": 32, "strongest_line_cm-1": 203, "its_intensity_km_per_mol": 1202, "total_intensity_km_per_mol": 3572, "highest_polar_longitudinal_frequency_cm-1": 349, "lines": [{"frequency_cm-1": 51, "symmetry": "Ag", "relative_intensity": null, "raman_active": true, "kinetic_energy": "Y 42%, Ba 35%, S 23%"}, {"frequency_cm-1": 57, "symmetry": "B3u (∥ a)", "relative_intensity": 0, "raman_active": false, "kinetic_energy": "Ba 46%, Y 32%, S 22%"}, {"frequency_cm-1": 58, "symmetry": "Au", "relative_intensity": null, "raman_active": false, "kinetic_energy": "Y 41%, Ba 38%, S 21%"}, {"frequency_cm-1": 61, "symmetry": "B1u (∥ c)", "relative_intensity": 0, "raman_active": false, "kinetic_energy": "Ba 45%, Y 36%, S 19%"}, {"frequency_cm-1": 64, "symmetry": "B1g", "relative_intensity": null, "raman_active": true, "kinetic_energy": "Ba 65%, Y 22%"}, {"frequency_cm-1": 66, "symmetry": "Au", "relative_intensity": null, "raman_active": false, "kinetic_energy": "Y 72%, S 26%"}, {"frequency_cm-1": 67, "symmetry": "B3u (∥ a)", "relative_intensity": 0, "raman_active": false, "kinetic_energy": "Y 54%, S 32%"}, {"frequency_cm-1": 71, "symmetry": "B3g", "relative_intensity": null, "raman_active": true, "kinetic_energy": "Ba 89%"}, {"frequency_cm-1": 74, "symmetry": "B2g", "relative_intensity": null, "raman_active": true, "kinetic_energy": "Ba 61%, Y 29%"}, {"frequency_cm-1": 75, "symmetry": "Ag", "relative_intensity": null, "raman_active": true, "kinetic_energy": "Ba 83%"}, {"frequency_cm-1": 78, "symmetry": "B2u (∥ b)", "relative_intensity": 0, "raman_active": false, "kinetic_energy": "Y 78%, S 22%"}, {"frequency_cm-1": 81, "symmetry": "Au", "relative_intensity": null, "raman_active": false, "kinetic_energy": "Ba 57%, Y 33%"}, {"frequency_cm-1": 86, "symmetry": "B1g", "relative_intensity": null, "raman_active": true, "kinetic_energy": "Y 58%, Ba 25%, S 17%"}, {"frequency_cm-1": 86, "symmetry": "B3g", "relative_intensity": null, "raman_active": true, "kinetic_energy": "Y 82%, S 18%"}, {"frequency_cm-1": 86, "symmetry": "B1u (∥ c)", "relative_intensity": 0, "raman_active": false, "kinetic_energy": "Y 55%, S 23%, Ba 22%"}, {"frequency_cm-1": 86, "symmetry": "B2g", "relative_intensity": null, "raman_active": true, "kinetic_energy": "Ba 68%, Y 22%"}, {"frequency_cm-1": 89, "symmetry": "B2u (∥ b)", "relative_intensity": 0, "raman_active": false, "kinetic_energy": "Ba 66%, Y 29%"}, {"frequency_cm-1": 93, "symmetry": "Ag", "relative_intensity": null, "raman_active": true, "kinetic_energy": "Ba 46%, Y 43%"}, {"frequency_cm-1": 94, "symmetry": "B3g", "relative_intensity": null, "raman_active": true, "kinetic_energy": "Y 73%, S 18%"}, {"frequency_cm-1": 97, "symmetry": "B1g", "relative_intensity": null, "raman_active": true, "kinetic_energy": "Y 79%"}, {"frequency_cm-1": 108, "symmetry": "B2g", "relative_intensity": null, "raman_active": true, "kinetic_energy": "Y 55%, S 35%"}, {"frequency_cm-1": 111, "symmetry": "B3u (∥ a)", "relative_intensity": 3, "raman_active": false, "kinetic_energy": "Ba 44%, Y 34%, S 22%"}, {"frequency_cm-1": 115, "symmetry": "B1u (∥ c)", "relative_intensity": 5, "raman_active": false, "kinetic_energy": "Ba 37%, Y 36%, S 27%"}, {"frequency_cm-1": 119, "symmetry": "B1u (∥ c)", "relative_intensity": 0, "raman_active": false, "kinetic_energy": "Y 48%, Ba 35%, S 17%"}, {"frequency_cm-1": 124, "symmetry": "B3u (∥ a)", "relative_intensity": 4, "raman_active": false, "kinetic_energy": "Ba 42%, Y 37%, S 22%"}, {"frequency_cm-1": 127, "symmetry": "B2g", "relative_intensity": null, "raman_active": true, "kinetic_energy": "Y 42%, Ba 40%, S 19%"}, {"frequency_cm-1": 136, "symmetry": "Ag", "relative_intensity": null, "raman_active": true, "kinetic_energy": "Y 57%, S 39%"}, {"frequency_cm-1": 148, "symmetry": "B2g", "relative_intensity": null, "raman_active": true, "kinetic_energy": "S 67%, Y 32%"}, {"frequency_cm-1": 148, "symmetry": "B1u (∥ c)", "relative_intensity": 1, "raman_active": false, "kinetic_energy": "S 49%, Y 31%, Ba 20%"}, {"frequency_cm-1": 150, "symmetry": "Ag", "relative_intensity": null, "raman_active": true, "kinetic_energy": "Y 56%, S 36%"}, {"frequency_cm-1": 150, "symmetry": "B3u (∥ a)", "relative_intensity": 0, "raman_active": false, "kinetic_energy": "Y 49%, S 33%, Ba 19%"}, {"frequency_cm-1": 151, "symmetry": "B1u (∥ c)", "relative_intensity": 0, "raman_active": false, "kinetic_energy": "S 77%, Y 15%"}, {"frequency_cm-1": 153, "symmetry": "B2g", "relative_intensity": null, "raman_active": true, "kinetic_energy": "Y 46%, S 42%"}, {"frequency_cm-1": 158, "symmetry": "B3u (∥ a)", "relative_intensity": 9, "raman_active": false, "kinetic_energy": "S 82%, Y 16%"}, {"frequency_cm-1": 159, "symmetry": "Ag", "relative_intensity": null, "raman_active": true, "kinetic_energy": "S 60%, Y 25%"}, {"frequency_cm-1": 171, "symmetry": "Ag", "relative_intensity": null, "raman_active": true, "kinetic_energy": "S 51%, Y 45%"}, {"frequency_cm-1": 175, "symmetry": "B2g", "relative_intensity": null, "raman_active": true, "kinetic_energy": "Y 75%, S 23%"}, {"frequency_cm-1": 192, "symmetry": "B3u (∥ a)", "relative_intensity": 0, "raman_active": false, "kinetic_energy": "S 73%, Y 27%"}, {"frequency_cm-1": 196, "symmetry": "B1u (∥ c)", "relative_intensity": 40, "raman_active": false, "kinetic_energy": "S 72%, Y 27%"}, {"frequency_cm-1": 203, "symmetry": "B2u (∥ b)", "relative_intensity": 100, "raman_active": false, "kinetic_energy": "S 70%, Y 28%", "motion": "stretches Y–S"}, {"frequency_cm-1": 205, "symmetry": "Au", "relative_intensity": null, "raman_active": false, "kinetic_energy": "S 79%, Y 21%", "motion": "stretches Y–S"}, {"frequency_cm-1": 206, "symmetry": "Au", "relative_intensity": null, "raman_active": false, "kinetic_energy": "S 80%, Y 20%", "motion": "stretches Y–S"}, {"frequency_cm-1": 207, "symmetry": "B1g", "relative_intensity": null, "raman_active": true, "kinetic_energy": "S 79%, Y 20%", "motion": "stretches Y–S"}, {"frequency_cm-1": 207, "symmetry": "Ag", "relative_intensity": null, "raman_active": true, "kinetic_energy": "S 53%, Y 45%"}, {"frequency_cm-1": 208, "symmetry": "B2u (∥ b)", "relative_intensity": 2, "raman_active": false, "kinetic_energy": "S 92%", "motion": "stretches Y–S"}, {"frequency_cm-1": 209, "symmetry": "B3g", "relative_intensity": null, "raman_active": true, "kinetic_energy": "S 84%, Y 16%", "motion": "stretches Y–S"}, {"frequency_cm-1": 215, "symmetry": "B2u (∥ b)", "relative_intensity": 7, "raman_active": false, "kinetic_energy": "S 93%", "motion": "stretches Y–S"}, {"frequency_cm-1": 215, "symmetry": "Au", "relative_intensity": null, "raman_active": false, "kinetic_energy": "S 94%", "motion": "stretches Y–S"}, {"frequency_cm-1": 218, "symmetry": "B3u (∥ a)", "relative_intensity": 38, "raman_active": false, "kinetic_energy": "S 75%, Y 25%", "motion": "stretches Y–S"}, {"frequency_cm-1": 220, "symmetry": "B2g", "relative_intensity": null, "raman_active": true, "kinetic_energy": "S 81%, Y 18%"}, {"frequency_cm-1": 220, "symmetry": "B3g", "relative_intensity": null, "raman_active": true, "kinetic_energy": "S 88%", "motion": "stretches Y–S"}, {"frequency_cm-1": 222, "symmetry": "B1u (∥ c)", "relative_intensity": 0, "raman_active": false, "kinetic_energy": "S 71%, Y 29%", "motion": "stretches Y–S"}, {"frequency_cm-1": 222, "symmetry": "B1g", "relative_intensity": null, "raman_active": true, "kinetic_energy": "S 90%", "motion": "stretches Y–S"}, {"frequency_cm-1": 224, "symmetry": "B3g", "relative_intensity": null, "raman_active": true, "kinetic_energy": "S 94%", "motion": "stretches Y–S"}, {"frequency_cm-1": 224, "symmetry": "B1g", "relative_intensity": null, "raman_active": true, "kinetic_energy": "S 97%", "motion": "stretches Y–S"}, {"frequency_cm-1": 226, "symmetry": "B2g", "relative_intensity": null, "raman_active": true, "kinetic_energy": "S 95%", "motion": "stretches Y–S"}, {"frequency_cm-1": 227, "symmetry": "Ag", "relative_intensity": null, "raman_active": true, "kinetic_energy": "S 83%, Y 17%", "motion": "stretches Y–S"}, {"frequency_cm-1": 227, "symmetry": "Au", "relative_intensity": null, "raman_active": false, "kinetic_energy": "S 90%", "motion": "stretches Y–S"}, {"frequency_cm-1": 228, "symmetry": "B2u (∥ b)", "relative_intensity": 0, "raman_active": false, "kinetic_energy": "S 90%", "motion": "stretches Y–S"}, {"frequency_cm-1": 230, "symmetry": "Ag", "relative_intensity": null, "raman_active": true, "kinetic_energy": "S 86%", "motion": "stretches Y–S"}, {"frequency_cm-1": 231, "symmetry": "B1g", "relative_intensity": null, "raman_active": true, "kinetic_energy": "S 90%", "motion": "stretches Y–S"}, {"frequency_cm-1": 231, "symmetry": "B2g", "relative_intensity": null, "raman_active": true, "kinetic_energy": "S 74%, Y 26%", "motion": "stretches Y–S"}, {"frequency_cm-1": 231, "symmetry": "B3g", "relative_intensity": null, "raman_active": true, "kinetic_energy": "S 93%", "motion": "stretches Y–S"}, {"frequency_cm-1": 239, "symmetry": "B3u (∥ a)", "relative_intensity": 14, "raman_active": false, "kinetic_energy": "S 72%, Y 28%", "motion": "stretches Y–S"}, {"frequency_cm-1": 243, "symmetry": "B1u (∥ c)", "relative_intensity": 44, "raman_active": false, "kinetic_energy": "S 78%, Y 22%", "motion": "stretches Y–S"}, {"frequency_cm-1": 253, "symmetry": "B1u (∥ c)", "relative_intensity": 6, "raman_active": false, "kinetic_energy": "S 81%, Y 19%", "motion": "stretches Y–S"}, {"frequency_cm-1": 259, "symmetry": "B3u (∥ a)", "relative_intensity": 17, "raman_active": false, "kinetic_energy": "S 91%", "motion": "stretches Y–S"}, {"frequency_cm-1": 260, "symmetry": "Ag", "relative_intensity": null, "raman_active": true, "kinetic_energy": "S 75%, Y 24%", "motion": "stretches Y–S"}, {"frequency_cm-1": 262, "symmetry": "B2g", "relative_intensity": null, "raman_active": true, "kinetic_energy": "S 87%", "motion": "stretches Y–S"}, {"frequency_cm-1": 264, "symmetry": "Ag", "relative_intensity": null, "raman_active": true, "kinetic_energy": "S 90%", "motion": "stretches Y–S"}, {"frequency_cm-1": 282, "symmetry": "B3u (∥ a)", "relative_intensity": 0, "raman_active": false, "kinetic_energy": "S 78%, Y 21%", "motion": "stretches Y–S"}, {"frequency_cm-1": 287, "symmetry": "Ag", "relative_intensity": null, "raman_active": true, "kinetic_energy": "S 96%", "motion": "stretches Y–S"}, {"frequency_cm-1": 287, "symmetry": "B1u (∥ c)", "relative_intensity": 0, "raman_active": false, "kinetic_energy": "S 86%", "motion": "stretches Y–S"}, {"frequency_cm-1": 294, "symmetry": "B2g", "relative_intensity": null, "raman_active": true, "kinetic_energy": "S 83%, Y 16%", "motion": "stretches Y–S"}, {"frequency_cm-1": 301, "symmetry": "B1u (∥ c)", "relative_intensity": 0, "raman_active": false, "kinetic_energy": "S 87%", "motion": "stretches Y–S"}, {"frequency_cm-1": 308, "symmetry": "B2g", "relative_intensity": null, "raman_active": true, "kinetic_energy": "S 88%", "motion": "stretches Y–S"}, {"frequency_cm-1": 315, "symmetry": "B3u (∥ a)", "relative_intensity": 0, "raman_active": false, "kinetic_energy": "S 92%", "motion": "stretches Y–S"}, {"frequency_cm-1": 323, "symmetry": "B3u (∥ a)", "relative_intensity": 0, "raman_active": false, "kinetic_energy": "S 79%, Y 21%", "motion": "stretches Y–S"}, {"frequency_cm-1": 327, "symmetry": "B1u (∥ c)", "relative_intensity": 4, "raman_active": false, "kinetic_energy": "S 85%", "motion": "stretches Y–S"}, {"frequency_cm-1": 331, "symmetry": "Ag", "relative_intensity": null, "raman_active": true, "kinetic_energy": "S 90%", "motion": "stretches Y–S"}, {"frequency_cm-1": 336, "symmetry": "B2g", "relative_intensity": null, "raman_active": true, "kinetic_energy": "S 87%", "motion": "stretches Y–S"}]}, "ground_state": {"method": "r²SCAN+rVV10", "program": "dft", "energy_above_hull_meV_per_atom": 0, "magnetic_order": "none"}, "notes_on_the_results": {"notes": ["The Born charges, as means over directions and each element's atoms, are 2.71 for Ba, 3.78 for Y and −2.57 for S. A line's dipole needn't follow from the mean Born charges, since their principal values run from −3.39 to −1.90 for S."]}, "run_times": {"this_property": ["r²SCAN+rVV10 finite-difference Γ-point phonons with their ground state (28 atoms, 24 k-points): 4.2 min on 16 vCPUs (AMD EPYC).", "r²SCAN DFPT permittivity and Born charges with their ground state (28 atoms, 24 k-points, further k-points of its own for the field's response): 65 s on 16 vCPUs (AMD EPYC).", "Together these used 85 vCPU-minutes."]}}